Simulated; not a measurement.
{"title": "HF turning OH into H₂O, with NH₃ as the proton's relay, on amorphous Al₂O₃ with 7.2 OH per nm²", "sort": "an anion's removal by an acid", "process": "chemical etching, by neutral molecules or atoms in a vacuum, with no ions, light or solvent", "equation": "*Al + *OH + HF(g) + NH₃(g) → *Al–F + H₂O(g) + NH₃(g)", "notation": "A star marks an atom that is bound to the rest of the solid, a dot a dangling bond, and (g) one molecule or atom in the gas.", "surface": "amorphous Al₂O₃ with 7.2 OH per nm².", "molecules": ["HF, hydrogen fluoride", "NH₃, ammonia"], "series": [{"series": "A molecule parts over two of the surface's atoms (the etchant: HF; the surface: amorphous Al₂O₃ with 7.2 OH per nm²; the atoms to which its halves are drawn: Al and OH)", "what_changes": "the proton's relay", "here": "NH₃"}, {"series": "A molecule parts over two of the surface's atoms (the etchant: HF; the proton's relay: NH₃; the atoms to which its halves are drawn: a cation and OH)", "what_changes": "the surface and its site", "here": "amorphous Al₂O₃ with 7.2 OH per nm²; Al and OH"}], "method": {"slab": "The slab was cut from a glass that the learned potential PET-MAD-S 1.6 quenched from the melt, and that r²SCAN+rVV10 relaxed to zero stress. Its lower part is held, and carries three split water molecules. That potential placed the water, and annealed the slab, and r²SCAN+rVV10 then chose among several forms. For this record DFT relaxed all but the 52 held atoms of the slab's 111 (Al₃₆H₁₄O₆₁), in a periodic cell of 10.36 by 10.70 Å at 90° (1.11 nm²) that is 27.5 Å high.", "dft": "Plane-wave PAW DFT, with a cutoff of 570 eV (around which the plane waves fade out), the Γ point alone, Gaussian smearing of 0.01 eV and a dipole correction. Each gas is one molecule in a box, at the same cutoff. Structures were converged on r²SCAN+rVV10's own forces, to 0.03 eV/Å unless a doubt says otherwise, by our optimiser, in which a learned potential only chooses the next point. Each energy is then a single point with a search for lower electronic states, magnetic ones included. The values in HSE06-D3(BJ), rev-vdW-DF2, RPBE and ωB97M-V are such single points on r²SCAN+rVV10's structures, and not those methods' own minima or saddles. RPBE has no dispersion term, so can put a state that dispersion binds, as it does a large adsorbed molecule, far too high.", "search": "Paths were searched with the potential PET-MAD (PET-MAD-S 1.6, learned from r²SCAN without spin), with D3(BJ) added. From 16 choices of reacting atoms it relaxed 179 poses with the bonds half made, tried to climb from 27 of them to saddles, and drove the bonds from 16 other starts, and found 31 paths, repeats included. The choices were of these sorts: over two bonded atoms; over two atoms that aren't bonded. 6 of the lowest paths were then tried in DFT. The record gives one that runs downhill from the gas if there is one, and otherwise the lowest, preferring those without side reactions. Each saddle has a negative curvature in DFT, and was followed down on both sides. A lower path, or another reaction altogether, may exist. Any barrier between the gas and the path's start wasn't searched for in DFT. Beside those counts, a second search from 40 new starts, with another learned potential, offered DFT two further paths. The lowest product was also sought by a second search, from new starts.", "zero_point_terms": "They are harmonic, from the vibrations of 15 atoms at and around the reacting bonds, with all the others held.", "warnings": "The optimiser's points go through the program's interface for dynamics, which can warn of a trajectory's energy whenever the search jumps to an unrelated structure. A real change of electronic state at a given structure shows against its single point, and is then listed as a doubt."}, "known_errors": ["This sort of step hasn't been checked against measurements. Where 17 saddles from the same search were set against experiments, mostly for small molecules on silicon and metals, r²SCAN+rVV10's energy from the gas was off by 0.38 eV on average (70% of their mean size), and too low in 16.", "In a random 44 steps with a whole barrier, a harder search from another seed moved that by a mean 0.04 eV (3%), and lowered no highest saddle by over 0.05 eV, but in two it found only a barrier 0.3 or 0.5 eV (5 or 48%) higher. Of eight with a partial or stray path, it lowered one by 1.05 eV (75% of those barriers' mean). Of 11 with no barrier, it gave a saddle in one. ", "Energies are electronic ones, extrapolated to no smearing, with no zero-point, thermal or entropy terms and no spin–orbit coupling. They hold for this slab and coverage, and the slab's size wasn't varied for this case."], "doubts": ["This is one patch of 1.1 nm² of one glass, whose sites differ from each other and from other patches'.", "Some of these results are doubtful; see the notes after them."], "reacting_bonds": {"mechanism_searched": "The molecule's F goes to Al. Its H goes to OH, which leaves as H₂O. The proton goes by way of NH₃, which takes it and gives up one of its own.", "site_and_mechanism": "over two bonded atoms", "bonds_to_form": ["Al75–F112", "N114–H113", "O106–H115"], "bonds_to_break": ["F112–H113", "N114–H115"], "bonds_free_to_break_or_stay": ["O106–Al75"]}, "outcome": "Two saddles were found on the path. The step's largest rise is from the path's end to the products apart.", "values": [{"quantity": "barrier", "definition": "The energy of saddle 1 less that of the adsorbed complex. It's the path's largest rise from a minimum to a later saddle. The path itself starts 0.22 eV above the latter, and no barrier between those two was calculated.", "eV": {"r²SCAN+rVV10": 0.34, "HSE06-D3(BJ)": 0.36, "rev-vdW-DF2": 0.34, "RPBE": 0.21, "ωB97M-V": 0.32}, "agreement": "The slab's 4 methods with dispersion span 0.04 eV, or 12% of r²SCAN+rVV10's value.", "zero_point_term_to_add_eV": {"r²SCAN+rVV10": -0.02}}, {"quantity": "saddle's energy from the gas", "definition": "The energy of saddle 1 less that of the reactants apart. It's negative where the saddle lies below the gas's level.", "eV": {"r²SCAN+rVV10": -1.38, "HSE06-D3(BJ)": -1.25, "rev-vdW-DF2": -1.27, "RPBE": -0.62, "ωB97M-V": -1.21}, "agreement": "The slab's 4 methods with dispersion agree on the sign, and span 0.17 eV, or 12% of r²SCAN+rVV10's value. RPBE, without dispersion, has the same sign as r²SCAN+rVV10.", "zero_point_term_to_add_eV": {"r²SCAN+rVV10": 0.17}}, {"quantity": "reverse barrier", "definition": "The energy of saddle 1 less that of the path's end. It's the largest such rise on the way back from the path's end. Each method takes its own largest such value, among the sound states that it calculated, so in rev-vdW-DF2 it's from intermediate 1 to saddle 1.", "eV": {"r²SCAN+rVV10": 0.48, "HSE06-D3(BJ)": 0.43, "rev-vdW-DF2": 0.41, "RPBE": 0.29, "ωB97M-V": 0.49}, "agreement": "The slab's 4 methods with dispersion span 0.08 eV, or 17% of r²SCAN+rVV10's value.", "zero_point_term_to_add_eV": {"r²SCAN+rVV10": -0.11}}, {"quantity": "largest rise", "definition": "Each method's own largest rise from one state to a later one, between the reactants and the products, among the states that it calculated. In r²SCAN+rVV10 it's from the path's end to the products apart.", "eV": {"r²SCAN+rVV10": 1.2, "HSE06-D3(BJ)": 1.06, "rev-vdW-DF2": 1.05, "RPBE": 0.24, "ωB97M-V": 1.07}, "agreement": "The slab's 4 methods with dispersion span 0.15 eV, or 12% of r²SCAN+rVV10's value.", "zero_point_term_to_add_eV": {"r²SCAN+rVV10": -0.26}}, {"quantity": "adsorption energy", "definition": "The energy of the adsorbed complex less that of the reactants apart. It's negative where the gas binds, before it reacts. Only places near the reacting sites were searched.", "eV": {"HSE06-D3(BJ)": -1.61, "rev-vdW-DF2": -1.6, "RPBE": -0.83, "ωB97M-V": -1.52}, "zero_point_term_to_add_eV": {"r²SCAN+rVV10": 0.19}}, {"quantity": "reaction energy", "definition": "The energy of the products apart less that of the reactants apart. It's negative where the step releases energy. The surface after was relaxed from this path's end, and may not be in its lowest form.", "eV": {"r²SCAN+rVV10": -0.66, "HSE06-D3(BJ)": -0.62, "rev-vdW-DF2": -0.63, "RPBE": -0.68, "ωB97M-V": -0.62}, "agreement": "The slab's 4 methods with dispersion agree on the sign, and span 0.04 eV, or 6% of r²SCAN+rVV10's value. RPBE, without dispersion, has the same sign as r²SCAN+rVV10.", "zero_point_term_to_add_eV": {"r²SCAN+rVV10": 0.02}}, {"quantity": "reaction energy to the lowest product found", "definition": "The same equation's energy, to the lowest product of a separate search over sites and conformers, which a learned potential proposed and DFT relaxed. No path to that product was calculated. This case's series take this value. Its route or site: over two bonded atoms. In it Al73 is bonded to F112, O76, O57, O82 and O109; Al83 is bonded to O86, O87, O64, O109 and O74; F112 is bonded to Al73. The lowest product also has Al83–O109 formed, which its energy includes.", "eV": {"r²SCAN+rVV10": -0.73, "HSE06-D3(BJ)": -0.69, "rev-vdW-DF2": -0.68, "RPBE": -0.75, "ωB97M-V": -0.7}, "agreement": "The slab's 4 methods with dispersion agree on the sign, and span 0.05 eV, or 7% of r²SCAN+rVV10's value. RPBE, without dispersion, has the same sign as r²SCAN+rVV10."}, {"quantity": "reaction energy before anything leaves", "definition": "The energy of the path's end less that of the reactants apart.", "eV": {"r²SCAN+rVV10": -1.86, "HSE06-D3(BJ)": -1.68, "rev-vdW-DF2": -1.67, "RPBE": -0.92, "ωB97M-V": -1.69}, "agreement": "The slab's 4 methods with dispersion agree on the sign, and span 0.19 eV, or 10% of r²SCAN+rVV10's value. RPBE, without dispersion, has the same sign as r²SCAN+rVV10.", "zero_point_term_to_add_eV": {"r²SCAN+rVV10": 0.28}}, {"quantity": "desorption energy of what leaves", "definition": "The energy of the products apart less that of the path's end. It includes the surface's relaxation afterwards, and no barrier to it was searched for.", "eV": {"r²SCAN+rVV10": 1.2, "HSE06-D3(BJ)": 1.06, "rev-vdW-DF2": 1.04, "RPBE": 0.24, "ωB97M-V": 1.07}, "agreement": "The slab's 4 methods with dispersion agree on the sign, and span 0.16 eV, or 13% of r²SCAN+rVV10's value. RPBE, without dispersion, has the same sign as r²SCAN+rVV10.", "zero_point_term_to_add_eV": {"r²SCAN+rVV10": -0.26}}], "rate_constants": {"about": "log₁₀ of rates in s⁻¹ over one saddle at one site, by harmonic transition-state theory. Each takes its method's energies, and r²SCAN+rVV10's quantum vibrations of the atoms that the zero-point terms cover, with those under 50 cm⁻¹ raised to that. The spread is that of the methods with dispersion. It isn't the whole error, since tunnelling, other paths, anharmonic motion and the other atoms' entropy are left out. None is given where a barrier is too low for the theory, or from a molecule that the method binds by under 3kT. They haven't been checked against measurements, and aren't rates of growth or etching.", "tables": [{"of": "From the adsorbed complex over saddle 1. The molecule can desorb instead, so this doesn't rank gases by how readily they react. The products lie above this saddle, so the whole step can be far slower.", "rates": [{"celsius": 25, "log10_per_second": {"r²SCAN+rVV10": 7.1, "HSE06-D3(BJ)": 6.9, "rev-vdW-DF2": 7.2, "RPBE": 9.4, "ωB97M-V": 7.5}, "spread_in_decades": 0.6}, {"celsius": 250, "log10_per_second": {"r²SCAN+rVV10": 9.5, "HSE06-D3(BJ)": 9.3, "rev-vdW-DF2": 9.5, "RPBE": 10.7, "ωB97M-V": 9.7}, "spread_in_decades": 0.4}, {"celsius": 600, "log10_per_second": {"r²SCAN+rVV10": 10.7, "HSE06-D3(BJ)": 10.6, "rev-vdW-DF2": 10.7, "RPBE": 11.5, "ωB97M-V": 10.8}, "spread_in_decades": 0.2}]}, {"of": "Backwards from the path's end over saddle 1. The molecule can desorb instead, so this doesn't rank gases by how readily they react.", "rates": [{"celsius": 25, "log10_per_second": {"r²SCAN+rVV10": 6.6, "HSE06-D3(BJ)": 7.4, "rev-vdW-DF2": 7.9, "RPBE": null, "ωB97M-V": 6.4}, "spread_in_decades": 1.5}, {"celsius": 250, "log10_per_second": {"r²SCAN+rVV10": 9.5, "HSE06-D3(BJ)": 9.9, "rev-vdW-DF2": 10.2, "RPBE": null, "ωB97M-V": 9.3}, "spread_in_decades": 0.9}, {"celsius": 600, "log10_per_second": {"r²SCAN+rVV10": 11.0, "HSE06-D3(BJ)": 11.3, "rev-vdW-DF2": 11.4, "RPBE": null, "ωB97M-V": 10.9}, "spread_in_decades": 0.5}]}]}, "states": {"about": "All of these are r²SCAN+rVV10's, unless a key names another method. An atom's number is its place in the cell, and a bonded neighbour is any atom within about 1.3 times the sum of the covalent radii, which at a saddle can be a mere contact. Energies count from the surface before the step, with any arriving gas far away. An imaginary wavenumber is from DFT's curvature along a direction that the optimiser's model gave, so its size is a lower limit. Stiff vibrations are the harmonic ones above 1300 cm⁻¹, of the atoms around the reacting bonds alone. A slab's gap and edges are those of the whole thin slab at its k-points, surface states and underside included, so they aren't the material's own. Where a molecule has no bound empty level, its LUMO is a state of its box. The dipole is the whole cell's, and is positive where its positive end is on top.", "in_order": [{"state": "the surface before the step", "is": "a minimum", "lengths_Å": {"O106–Al75": 1.71}, "stiff_vibrations_per_cm": [1413, 2181, 3900, 3923], "bonded_neighbours_Å": {"Al75": "O106 1.71, O90 1.78, O77 1.86, O100 1.90, O79 2.17", "O106": "H107 0.96, Al75 1.71"}, "bader_charges_e": {"Al75": 2.59, "O106": -1.44}, "gap_eV": {"r²SCAN+rVV10": 4.59, "HSE06-D3(BJ)": 5.68}, "band_edges_from_the_vacuum_eV": {"r²SCAN+rVV10": {"highest_filled": -6.72, "lowest_empty": -2.14}, "HSE06-D3(BJ)": {"highest_filled": -7.6, "lowest_empty": -1.92}}, "dipole_e_Å": -0.24}, {"state": "the first arriving gas", "is": "a molecule of HF", "lengths_Å": {"F112–H113": 0.92}, "stiff_vibrations_per_cm": [4095], "bonded_neighbours_Å": {"F112": "H113 0.92", "H113": "F112 0.92"}, "bader_charges_e": {"F112": -0.72, "H113": 0.72}, "homo_lumo_gap_eV": {"r²SCAN+rVV10": 9.73, "HSE06-D3(BJ)": 10.74}}, {"state": "the second arriving gas", "is": "a molecule of NH₃", "lengths_Å": {"N114–H115": 1.01}, "stiff_vibrations_per_cm": [1670, 1671, 3475, 3592, 3594], "bonded_neighbours_Å": {"N114": "H117 1.01, H115 1.01, H116 1.01", "H115": "N114 1.01"}, "bader_charges_e": {"N114": -1.05, "H115": 0.35}, "homo_lumo_gap_eV": {"r²SCAN+rVV10": 6.23, "HSE06-D3(BJ)": 6.76}}, {"state": "the adsorbed complex", "is": "a minimum off the path, the lowest that was found with the gas whole, which may lie at another site", "lengths_Å": {"N114–H113": 3.03, "F112–H113": 1.01, "N114–H115": 1.02, "H113–O106": 1.39, "N114–H111": 1.54}, "bonded_neighbours_Å": {"O106": "H107 0.96, Al75 1.77", "H111": "O85 1.06", "F112": "H113 1.01", "H113": "F112 1.01", "N114": "H116 1.01, H117 1.01, H115 1.02", "H115": "N114 1.02"}, "bader_charges_e": {"O106": -1.4, "H111": 0.62, "F112": -0.8, "H113": 0.72, "N114": -1.12, "H115": 0.44, "sum over the atoms from the gas": 0.02}, "gap_eV": {"r²SCAN+rVV10": 4.59, "HSE06-D3(BJ)": 5.64}, "dipole_e_Å": -0.07}, {"state": "the path's start", "is": "a minimum", "energy_eV": -1.5, "lengths_Å": {"Al75–F112": 3.48, "N114–H113": 1.37, "O106–H115": 1.88, "F112–H113": 1.08, "N114–H115": 1.03, "O106–Al75": 1.74}}, {"state": "saddle 1", "is": "a saddle", "energy_eV": -1.38, "lengths_Å": {"Al75–F112": 2.63, "N114–H113": 1.3, "O106–H115": 1.9, "F112–H113": 1.12, "N114–H115": 1.03, "O106–Al75": 1.74}, "angles_deg": {"H113–F112–Al75": 92, "O106–Al75–F112": 84, "F112–H113–N114": 169, "H115–N114–H113": 100, "N114–H115–O106": 139, "Al75–O106–H115": 110}, "imaginary_wavenumber_per_cm": 112, "bonded_neighbours_Å": {"Al75": "O106 1.74, O90 1.77, O100 1.84, O77 1.88", "O106": "H107 0.96, Al75 1.74", "F112": "H113 1.12", "H113": "F112 1.12, N114 1.30", "N114": "H117 1.01, H116 1.02, H115 1.03, H113 1.30", "H115": "N114 1.03"}, "bader_charges_e": {"Al75": 2.59, "O106": -1.42, "F112": -0.81, "H113": 0.64, "N114": -1.16, "H115": 0.47}, "gap_eV": {"r²SCAN+rVV10": 4.63, "HSE06-D3(BJ)": 5.69}, "dipole_e_Å": 0.02}, {"state": "intermediate 1", "is": "a minimum", "energy_eV": -1.85, "lengths_Å": {"Al75–F112": 1.78, "N114–H113": 1.03, "O106–H115": 1.51, "F112–H113": 1.81, "N114–H115": 1.1, "O106–Al75": 1.79}, "bonded_neighbours_Å": {"Al75": "F112 1.78, O106 1.79, O90 1.80, O100 1.86, O77 2.08", "O106": "H107 0.96, Al75 1.79", "F112": "Al75 1.78", "H113": "N114 1.03", "N114": "H117 1.01, H116 1.03, H113 1.03, H115 1.10", "H115": "N114 1.10"}, "bader_charges_e": {"Al75": 2.6, "O106": -1.38, "F112": -0.89, "H113": 0.5, "N114": -1.15, "H115": 0.56}, "gap_eV": {"r²SCAN+rVV10": 4.61, "HSE06-D3(BJ)": 5.63}, "dipole_e_Å": 0.23, "other_bonds_since_the_reactants": "Al75–O79 parted"}, {"state": "saddle 2", "is": "a saddle", "energy_eV": -1.84, "lengths_Å": {"Al75–F112": 1.75, "N114–H113": 1.02, "O106–H115": 1.23, "F112–H113": 2.15, "N114–H115": 1.27, "O106–Al75": 1.84}, "angles_deg": {"H113–F112–Al75": 112, "O106–Al75–F112": 89, "F112–H113–N114": 113, "H115–N114–H113": 102, "N114–H115–O106": 168, "Al75–O106–H115": 103}, "imaginary_wavenumber_per_cm": 209, "bonded_neighbours_Å": {"Al75": "F112 1.75, O90 1.79, O106 1.84, O100 1.88, O77 2.03", "O106": "H107 0.96, H115 1.23, Al75 1.84", "F112": "Al75 1.75", "H113": "N114 1.02", "N114": "H117 1.01, H113 1.02, H116 1.02, H115 1.27", "H115": "O106 1.23, N114 1.27"}, "bader_charges_e": {"Al75": 2.6, "O106": -1.35, "F112": -0.89, "H113": 0.44, "N114": -1.13, "H115": 0.59}, "gap_eV": {"r²SCAN+rVV10": 4.63, "HSE06-D3(BJ)": 5.67}, "dipole_e_Å": 0.14, "other_bonds_since_the_reactants": "Al75–O79 parted"}, {"state": "the path's end", "is": "a minimum", "energy_eV": -1.86, "lengths_Å": {"Al75–F112": 1.73, "N114–H113": 1.01, "O106–H115": 1.06, "F112–H113": 2.26, "N114–H115": 1.54, "O106–Al75": 1.91}, "bonded_neighbours_Å": {"Al75": "F112 1.73, O90 1.79, O106 1.91, O100 1.91, O77 1.96", "O106": "H107 0.97, H115 1.06, Al75 1.91", "F112": "Al75 1.73", "H113": "N114 1.01", "N114": "H117 1.01, H113 1.01, H116 1.02", "H115": "O106 1.06"}, "bader_charges_e": {"Al75": 2.6, "O106": -1.34, "F112": -0.89, "H113": 0.41, "N114": -1.12, "H115": 0.63}, "gap_eV": {"r²SCAN+rVV10": 4.66, "HSE06-D3(BJ)": 5.71}, "dipole_e_Å": -0.01, "other_bonds_since_the_reactants": "Al75–O79 parted"}, {"state": "the surface after the step", "is": "a minimum", "lengths_Å": {"Al75–F112": 1.66}, "stiff_vibrations_per_cm": [1428, 1985, 3898], "bonded_neighbours_Å": {"Al75": "F112 1.66, O90 1.78, O77 1.85, O100 1.89, O79 2.11", "F112": "Al75 1.66"}, "bader_charges_e": {"Al75": 2.6, "F112": -0.89}, "gap_eV": {"r²SCAN+rVV10": 4.64, "HSE06-D3(BJ)": 5.72}, "band_edges_from_the_vacuum_eV": {"r²SCAN+rVV10": {"highest_filled": -6.95, "lowest_empty": -2.31}, "HSE06-D3(BJ)": {"highest_filled": -7.81, "lowest_empty": -2.1}}, "dipole_e_Å": -0.35}, {"state": "the first leaving gas", "is": "a molecule of H₂O", "lengths_Å": {"O106–H115": 0.96}, "stiff_vibrations_per_cm": [1643, 3811, 3912], "bonded_neighbours_Å": {"O106": "H107 0.96, H115 0.96", "H115": "O106 0.96"}, "bader_charges_e": {"O106": -1.14, "H115": 0.57}, "homo_lumo_gap_eV": {"r²SCAN+rVV10": 7.22, "HSE06-D3(BJ)": 7.97}}, {"state": "the second leaving gas", "is": "a molecule of NH₃", "lengths_Å": {"N114–H113": 1.01}, "stiff_vibrations_per_cm": [1669, 1669, 3474, 3591, 3592], "bonded_neighbours_Å": {"H113": "N114 1.01", "N114": "H113 1.01, H117 1.01, H116 1.01"}, "bader_charges_e": {"H113": 0.35, "N114": -1.05}, "homo_lumo_gap_eV": {"r²SCAN+rVV10": 6.23, "HSE06-D3(BJ)": 6.76}}]}, "structures": {"about": "Positions in Å of the reacting groups and the atoms that hold them, with the vacuum along +z. The minima and saddles are r²SCAN+rVV10's. The slab is periodic in its plane, so two bonded atoms may be printed a cell apart.", "the path's start": "Al75 9.21 2.50 15.83; O77 9.42 0.89 14.92; O79 10.66 2.90 14.34; O90 8.66 4.14 15.34; O100 7.69 1.61 16.43; O106 10.23 2.58 17.24; H107 11.16 2.79 17.14; F112 6.62 3.32 18.01; H113 7.49 3.94 18.22; N114 8.65 4.62 18.45; H115 9.39 3.93 18.24; H116 8.82 5.41 17.82; H117 8.74 4.93 19.40", "saddle 1": "Al75 9.04 2.53 15.98; O77 9.40 0.99 14.96; O79 10.75 2.95 14.21; O90 8.70 4.13 15.32; O100 7.59 1.49 16.43; O106 10.24 2.58 17.24; H107 11.04 2.07 17.13; F112 7.54 3.72 17.78; H113 8.39 4.36 18.12; N114 9.50 5.01 18.32; H115 10.18 4.27 18.11; H116 9.57 5.73 17.60; H117 9.65 5.40 19.24", "saddle 2": "Al75 8.97 2.64 16.28; O77 9.46 1.10 15.05; O79 10.83 2.99 13.95; O90 8.70 4.11 15.30; O100 7.60 1.38 16.50; O106 10.70 2.77 16.91; H107 11.45 2.66 16.33; F112 8.42 3.34 17.79; H113 9.75 4.86 18.51; N114 10.52 5.05 17.87; H115 10.74 3.90 17.39; H116 10.15 5.65 17.13; H117 11.28 5.51 18.36", "the path's end": "Al75 9.08 2.63 16.24; O77 9.54 1.10 15.10; O79 10.81 2.99 13.89; O90 8.72 4.12 15.33; O100 7.54 1.49 16.34; O106 10.90 2.90 16.75; H107 11.64 2.99 16.13; F112 8.70 3.08 17.86; H113 9.89 4.82 18.66; N114 10.62 5.12 18.02; H115 10.90 3.79 17.31; H116 10.17 5.72 17.33; H117 11.31 5.66 18.53"}, "notes_on_the_results": {"doubts": ["One of the potential's lowest adsorbed complexes reacted as DFT relaxed it, by this step or another, so there may be a way with no barrier."]}, "run_times": ["search for the step's paths with the learned potential PET-MAD and D3(BJ) (117 atoms): 5,230 s on 16 vCPUs (AMD EPYC).", "starts for a second search with the learned potential PET-MAD and D3(BJ) (117 atoms): 449 s on 8 vCPUs (AMD EPYC).", "searches for saddles and their ends with a learned potential, and not DFT (117 atoms): 184 s on one shared H100.", "single points on a second search's paths with the learned potential PET-MAD and D3(BJ) (117 atoms): 263 s on 4 vCPUs (Intel Xeon).", "r²SCAN+rVV10 relaxation, with the learned potential PET-MAD choosing the steps, 14 runs (110 to 117 atoms): 29 to 104 s each on 16 vCPUs (AMD EPYC, Intel Xeon).", "r²SCAN+rVV10 single point, with a search for lower electronic states, 19 runs (110 to 117 atoms): 36 to 146 s each on 16 vCPUs (AMD EPYC, Intel Xeon).", "r²SCAN+rVV10 relaxation of a molecule in the DFT code, with the learned potential PET-MAD choosing the steps, 5 runs (2 to 4 atoms): 11 to 27 s each on 8 vCPUs (AMD EPYC, Intel Xeon).", "r²SCAN+rVV10 single point of a molecule in the DFT code, with a search for lower electronic states, 5 runs (2 to 4 atoms): 17 to 25 s each on 8 vCPUs (AMD EPYC).", "r²SCAN+rVV10 search for saddles and their ends in the DFT code, with the learned potential PET-MAD choosing the steps (117 atoms): 1,360 s on 16 vCPUs (AMD EPYC).", "search for the lowest product with the learned potential PET-MAD and D3(BJ), 2 runs (113 to 117 atoms): 400 to 738 s each on 16 vCPUs (AMD EPYC, Intel Xeon).", "first guesses at the step's saddles with the learned potential PET-MAD and D3(BJ) (113 atoms): 582 s on 16 vCPUs (AMD EPYC).", "relaxations with a learned potential, and not DFT (110 atoms): 34 s on one shared H100.", "checks of the proposed structures with the learned potential PET-MAD and D3(BJ) (113 atoms): 59 s on 8 vCPUs (AMD EPYC).", "relaxations with the learned potential PET-MAD and D3(BJ) (110 atoms): 89 s on 8 vCPUs (AMD EPYC).", "rev-vdW-DF2 single point, with a search for lower electronic states, 2 runs (110 to 111 atoms): 32 to 39 s each on 16 vCPUs (AMD EPYC).", "RPBE single point, with a search for lower electronic states, 2 runs (110 to 111 atoms): 17 to 32 s each on 16 vCPUs (AMD EPYC).", "HSE06-D3(BJ) single point, with a search for lower electronic states, 2 runs (110 to 111 atoms): 11 s each on one H200.", "ωB97M-V single point, with a search for lower electronic states, 2 runs (110 to 111 atoms): 18 to 19 s each on one H200.", "rev-vdW-DF2 single point of a molecule in the DFT code, with a search for lower electronic states, 4 runs (2 to 4 atoms): 9 to 17 s each on 8 vCPUs (AMD EPYC).", "RPBE single point of a molecule in the DFT code, with a search for lower electronic states, 4 runs (2 to 4 atoms): 6 to 12 s each on 8 vCPUs (AMD EPYC, Intel Xeon).", "HSE06-D3(BJ) single point of a molecule in the DFT code, with a search for lower electronic states, 4 runs (2 to 4 atoms): 10 to 18 s each on 8 vCPUs (AMD EPYC, Intel Xeon).", "ωB97M-V single point of a molecule in the DFT code, with a search for lower electronic states, 4 runs (2 to 4 atoms): 30 to 60 s each on 8 vCPUs (AMD EPYC, Intel Xeon).", "rev-vdW-DF2 single points on 6 structures in the DFT code, with a search for lower electronic states (117 atoms): 172 s on 16 vCPUs (AMD EPYC).", "RPBE single points on 6 structures in the DFT code, with a search for lower electronic states (117 atoms): 102 s on 16 vCPUs (AMD EPYC).", "HSE06-D3(BJ) single points on 6 structures in the DFT code, with a search for lower electronic states (117 atoms): 65 s on one H200.", "ωB97M-V single points on 6 structures in the DFT code, with a search for lower electronic states (117 atoms): 117 s on one H200.", "r²SCAN+rVV10 force constants by finite differences in the DFT code, 7 runs (110 to 117 atoms): 316 to 726 s each on 16 vCPUs (AMD EPYC).", "r²SCAN+rVV10 force constants by finite differences in the DFT code, 4 runs (2 to 4 atoms): 25 to 72 s each on 8 vCPUs (AMD EPYC)."]}